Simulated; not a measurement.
{"formula": "LaSc2Ge4", "space_group": "Immm", "property": "electric field gradients and quadrupole couplings", "method": {"name": "r²SCAN", "program": "dft", "known_error": "In our tests on 74 crystals, 83 quadrupole couplings of various elements lay typically 10% from the measured ones, and within 25% four times in five, though small ones can be far off."}, "notes": ["The gradients are for atoms at rest. Vzz is the tensor's principal value of largest size. A coupling is the size of eQVzz/h, for the isotope's tabulated quadrupole moment Q (Stone, IAEA, INDC(NDS)-0833, 2021). A site's number counts its element's sites in the structure's order."], "caution": "Some of these results are doubtful; see the notes after them.", "values": {"sites": {"La": {"Vzz_1e21_V_per_m2": 3.89, "asymmetry": 0.93, "isotope": "139La", "quadrupole_coupling_size_MHz": 19.4, "highest_NQR_line_MHz": 3.77}, "Sc": {"Vzz_1e21_V_per_m2": -0.09, "asymmetry": 0.1, "Vzz_axis": "along c (towards a neighbouring Ge)", "isotope": "45Sc", "quadrupole_coupling_size_MHz": 0.469, "highest_NQR_line_MHz": 0.1}, "Ge1": {"Vzz_1e21_V_per_m2": -13.3, "asymmetry": 0.21, "isotope": "73Ge", "quadrupole_coupling_size_MHz": 63.0, "highest_NQR_line_MHz": 10.5}, "Ge2": {"Vzz_1e21_V_per_m2": -7.57, "asymmetry": 0.31, "isotope": "73Ge", "quadrupole_coupling_size_MHz": 35.9, "highest_NQR_line_MHz": 5.94}}}, "structure": {"cell": {"a": 3.811, "b": 4.163, "c": 19.043}, "sites": [["La", "2a", 0, 0, 0], ["Sc", "4j", 0.5, 0, 0.185], ["Ge", "4i", 0, 0, 0.4183], ["Ge", "4j", 0.5, 0, 0.3305]], "relaxed_in": "r²SCAN", "starting_structure": "a calculated one from the Alexandria database"}, "ground_state": {"method": "r²SCAN", "program": "dft", "energy_above_hull_meV_per_atom": 50, "magnetic_order": "none"}, "notes_on_the_results": {"notes": ["At La, Ge1 and Ge2, a coarser mesh of k-points may change the gradient by up to a quarter, or by 0.04 × 10²¹ V/m² where it is small.", "Where the asymmetry is near 1, Vzz's sign and axis say little."]}, "run_times": {"this_property": ["r²SCAN single point with electric field gradients, 2 runs (7 atoms): 12 s (1,280 k-points) and 23 s (2,700 k-points) on 16 vCPUs (AMD EPYC)."]}}